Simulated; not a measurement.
{"formula": "Al6C3N2", "space_group": "R-3m", "property": "point defect", "of": {"defect": "interstitial N"}, "method": {"name": "r²SCAN supercell at one k-point, searched from several starting structures in PBEsol, corrected for its size, and set against HSE06's band edges", "program": "VASP 6.6.1, with our DFT code for the band edges and the permittivity, and pydefect 0.10.1 for the correction", "known_error": "This sort of defect wasn't checked systematically, but donors' levels deeper than 0.1 eV were 0.4 eV from measured ones on average, and anion vacancies' 0.6 eV; formation energies were 0.5 eV off for Schottky and Frenkel pairs, nearly all in halides, and a like calculation of neutral oxygen vacancies was 0.8 eV off; those tests had no host whose gap r²SCAN closes."}, "notes": ["Charges from −1 to −3 were calculated, in a supercell of 99 atoms whose images lie 9.8 Å apart. There, at one mean-value k-point, away from Γ, VASP relaxed nine defect structures with PBEsol, and then, with r²SCAN, the best at each charge that the defect held. A relaxation stops, often at its first step in the second functional, once it is predicted to gain under 4 meV more in the first or 8 meV in the second, and that gain is counted. One that runs out of steps may have up to 50 meV left. The size correction (after Kumagai and Oba) uses a static permittivity of 12.2 to 13.2 by axis, from our DFT code's perturbation theory with r²SCAN. That functional gives this crystal next to no gap, so the permittivity is a rough one, from a coarse k-mesh that avoids the points of high symmetry, and with the response to a field in HSE06."], "caution": "Some of these results are doubtful; see the notes after them.", "values": {"host_band_gap_eV": 0.41, "stable_charges": null, "transition_levels": [{"charges": "0/-1", "above_valence_band_eV": null, "below_conduction_band_eV": null}], "formation_energy_with_fermi_level_at_valence_band_top_eV": {"0": null, "-1": 5.38, "-3": 6.34}, "formation_energy_with_fermi_level_in_mid_gap_eV": 5.18, "growth_for_these_energies": {"favours_the_defect": "most", "chemical_potentials_from_elements_at_0_K_eV": {"N": -2.88}, "in_equilibrium_with": ["the phases into which the crystal would decompose, in its place", "elemental C", "solid AlN from the Materials Project"]}, "opposite_growth": {"chemical_potentials_from_elements_at_0_K_eV": {"N": -3.26}, "in_equilibrium_with": ["the phases into which the crystal would decompose, in its place", "elemental Al", "solid Al₄C₃ from the Materials Project"], "adds_to_formation_energy_eV": 0.39}}, "structure": {"cell": {"a": 3.257, "c": 40.257}, "sites": [["Al", "6c", 0, 0, 0.0873], ["Al", "6c", 0, 0, 0.1893], ["Al", "6c", 0, 0, 0.3087], ["C", "3a", 0, 0, 0], ["C", "6c", 0, 0, 0.1349], ["N", "6c", 0, 0, 0.2636]], "relaxed_in": "r²SCAN", "starting_structure": "a measured one from the Crystallography Open Database"}, "ground_state": {"method": "r²SCAN", "program": "our DFT code", "energy_above_hull_meV_per_atom": 101, "magnetic_order": "none"}, "notes_on_the_results": {"notes": ["Aligned by the mean electrostatic potential, HSE06's valence-band top lies 0.47 eV below r²SCAN's, and its conduction-band bottom 0.08 eV below r²SCAN's, whose gap is 0.02 eV with the supercell's settings. Since its bands meet or nearly do, r²SCAN's edges needn't be the same states as HSE06's, so whatever rests on them is rough. Unless it is said below, a deep level stays put while those edges move, so its depth changes by that edge's shift.", "The level (0/−1) isn't settled: at a charge of 0, its hole might trap itself in so polar a crystal, and no distortion that would trap it was calculated. It isn't known whether the defect can turn positive.", "At a charge of −1, it has 1 N at 1.52 Å and 2 Al at 1.74 to 1.80 Å, and one N atom has moved 0.7 Å away from it.", "At a charge of −3 it or the atoms near it can rearrange, but the best such structure that was found misses being stable by 0.14 eV where it comes nearest: it has 4 Al at 1.78 to 1.94 Å.", "These energies put the crystal 101 meV per atom above its competing phases of other formulas, so it is taken as level with them, which narrows the chemical potentials' range or fixes them. From its element at 0 K, whatever else that would form, it costs 2.88 eV less.", "These further numbers aren't settled. With a calculated band mass of 1.9 free-electron masses, a hydrogen-like model would bind the hole at a charge of 0 by roughly 0.16 eV.", "A separate search, for the crystal's doping limits, found this defect lower, with a formation energy at the valence-band top of 4.69 eV at a charge of +2. So which charges are stable isn't settled, nor is any level or energy that this undercuts.", "These numbers aren't settled, and are only for information. The charges that came out stable are 0 and −1. With the Fermi level at the valence-band top, the formation energy came out at 5.22 eV or less at a charge of 0. A bound isn't a run's energy, but that of the next charge with a weakly bound carrier added.", "With the Fermi level at the valence-band top, the formation energy is 6.04 eV at a charge of −2. By these runs that charge is never stable, and in a larger cell the defect may not keep it.", "N₂ is taken as no richer than at 1000 K and 1 bar, and all else is at 0 K. No growth is in equilibrium with so unstable a crystal. Its own atoms' chemical potentials are on average 0.10 eV higher than those that are used, and one element's may be several times that, which would shift the formation energies, but not the levels.", "Only its likeliest places were calculated, so a lower one may have been missed. With so narrow a gap in r²SCAN the bands are far from parabolic, so the band mass is rough, and so is a shallow level's depth. Only the nearest neighbours are listed, so longer bonds may be left out.", "The remaining notes are on the crystal's structure and ground state.", "The ground state's bands, in r²SCAN, touch or overlap only slightly, and that functional can close a real gap."]}, "run_times": {"this_property": ["Our DFT code, r²SCAN single point (11 atoms, 100 k-points): 5 s on 4 vCPUs (AMD EPYC).", "Our DFT code, HSE06 single point (11 atoms, 128 k-points): 14 s on 16 vCPUs (AMD EPYC).", "Our DFT code, r²SCAN single point with band energies (11 atoms, 196 k-points, bands at 4 k-points): 6 s on 4 vCPUs (AMD EPYC).", "Our DFT code, r²SCAN DFPT permittivity and Born charges with their ground state (11 atoms, 100 k-points): 41 s on 16 vCPUs (AMD EPYC).", "Our DFT code, HSE06 DFPT permittivity and Born charges with their ground state (11 atoms, 100 k-points): 31 min on 16 vCPUs (AMD EPYC).", "Our DFT code, r²SCAN DFPT Γ-point phonons with their ground state (11 atoms, 100 k-points): 2.1 min on 16 vCPUs (AMD EPYC).", "pydefect, finite-size charge corrections, 18 runs: 2 to 6 s each on 4 vCPUs (AMD EPYC), summing to 53 s.", "Its runs, timed or not, include those on the perfect crystal, and any on an element, but not those behind its hull of competing phases."]}}